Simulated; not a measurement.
{"formula": "Ce3Ru4Ge13", "space_group": "P4_2mc", "property": "magnetic ground state among collinear orders", "method": {"name": "r²SCAN", "program": "dft", "known_error": "On compounds of Ce, Yb and the actinides in our tests, it told rightly whether a magnet has a net moment or is an antiferromagnet in 29 of 41, and gave moments to 30 of 43 that have no magnetic order. Its competing phases and elements may have used any of our builds. Put on one zero, their energies agreed within 0.13 meV per atom in nine of ten, but about one magnetic run in fifty ended in another state."}, "notes": ["The moments are spins alone, and a site's is that within a sphere whose radius is about 0.4 of its atom's shortest bond.", "A label such as Ce2 counts that element's sites, in the structure's order.", "r²SCAN leaves the 4f electron of trivalent Ce at the Fermi level, which can make an insulator a metal. A partly filled 4f shell has several states in r²SCAN, and a calculation can end in one that is up to 0.1 eV per atom above the lowest.", "r²SCAN can give a metal moments that are too large, or that the real one lacks, and can choose the wrong order.", "The moment on Ce is the spin alone, without the orbital moment, which opposes the spin and is usually larger."], "caution": "Some of these results are doubtful; see the notes after them.", "values": {"magnetic_order": "ferrimagnetic", "kind_of_order_is_decided_in_this_method": false, "net_moment_μB_per_formula_unit": 0.45, "magnetisation_T": 0.014, "site_moments_μB": {"Ce2": [0.6, -0.6], "Ce1": [0.51, 0.48], "Ge1": [0.04, -0.04]}, "spin_polarisation_at_fermi_level_percent": -13, "list_of_orders_from_another_structure_or_filling": [{"order": "the ground state's order (spins opposed in none of the Ce–Ce pairs at 4.53 Å and 2/3 at 5.54 Å)", "energy_meV_per_magnetic_atom": -10.8}, {"order": "spins opposed in 1/3 of the Ce–Ce pairs at 4.53 Å and 2/3 at 5.54 Å", "energy_meV_per_magnetic_atom": -8.4}, {"order": "spins opposed in half of the Ce–Ce pairs at 4.53 Å and half at 5.54 Å", "energy_meV_per_magnetic_atom": -4.4}, {"order": "spins opposed in 2/3 of the Ce–Ce pairs at 4.53 Å and half at 5.54 Å (0.7 μB on Ce)", "energy_meV_per_magnetic_atom": -3.6}, {"order": "parallel spins", "energy_meV_per_magnetic_atom": 0}, {"order": "spins opposed in all of the Ce–Ce pairs at 4.53 Å and half at 5.54 Å", "energy_meV_per_magnetic_atom": 8.9}]}, "structure": {"cell": {"a": 9.041, "c": 9.049}, "sites": [["Ce", "2a", 0, 0, 0], ["Ce", "4e", 0.2517, 0.5, 0.2453], ["Ru", "8f", 0.249, 0.2516, 0.4978], ["Ge", "2c", 0, 0.5, 0.7658], ["Ge", "4d", 0.3406, 0, 0.9238], ["Ge", "4d", 0.3566, 0, 0.5284], ["Ge", "4e", 0.25, 0.5, 0.619], ["Ge", "4e", 0.3264, 0.5, 0.9038], ["Ge", "8f", 0.1538, 0.1825, 0.7466]], "relaxed_in": "r²SCAN", "starting_structure": "a calculated one from the Materials Project"}, "ground_state": {"method": "r²SCAN", "program": "dft", "energy_above_hull_meV_per_atom": 68}, "notes_on_the_results": {"notes": ["By their coarse meshes of k-points, the list's energies can be several meV off.", "The runs in the list of orders had another structure, spin state or filling of the orbitals than the ground state, so their energies don't measure the coupling of its spins.", "The polarisation is averaged over about 0.1 eV, and is negative since it favours the minority spin.", "The crystal's relaxation moved far from the starting structure.", "The crystal's relaxation began in space group Pm-3n with 40 atoms in the primitive cell, and didn't keep that symmetry.", "The magnetic order is undecided, since the lowest states are too close to rank with confidence. One of them has opposed spins and no net moment, and the values are for another. Spins are parallel out to 4.55 Å, and opposed in half of the Ce1–Ce2 pairs at 5.53 Å and in all of the Ce2–Ce2 pairs at 5.53 Å.", "This is the lowest state found from nine collinear starts. The list's distances and energies, per Ce, are from rougher runs with fewer k-points, on the structure to which parallel spins first relaxed. With the two compared states relaxed and with the full k-points, this state lies 4.0 meV per Ce below parallel spins. The list leaves out further states, from +0.2 up.", "Parallel spins gain 78 meV per Ce by a distortion that changes the crystal's symmetry, to which an opposed order led, and the comparison allows for that. Much of that gain may come from another filling of the f orbitals, and not from the atoms' moves."]}}